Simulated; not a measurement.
{"formula": "La2(SeO3)3", "space_group": "Pnma", "property": "point defect", "of": {"defect": "Zr on La's site"}, "method": {"name": "r²SCAN supercell at one k-point, searched from several starting structures in PBEsol, corrected for its size, and set against HSE06's band edges", "program": "VASP 6.6.1, with our DFT code for the band edges and the permittivity, and pydefect 0.10.1 for the correction"}, "notes": ["Charges from +1 to −3 were calculated, in a supercell of 112 atoms whose images lie 11.1 Å apart. There, at one mean-value k-point, away from Γ, VASP relaxed 21 defect structures with PBEsol, and then, with r²SCAN, the best at each charge that the defect held. A relaxation stops, often at its first step in the second functional, once it is predicted to gain under 4 meV more in the first or 8 meV in the second, and that gain is counted. One that runs out of steps may have up to 50 meV left. The size correction (after Kumagai and Oba) uses a static permittivity of 11.0 to 12.3 by axis.", "The remaining notes are on the crystal's structure and ground state.", "The gap in r²SCAN is typically 20 to 30% too narrow, by our tests."], "caution": "Some of these results are doubtful; see the notes after them.", "values": {"host_band_gap_eV": 5.05, "stable_charges": [1, -1, -3], "transition_levels": [{"charges": "+1/-1", "above_valence_band_eV": 2.84, "below_conduction_band_eV": 2.21}, {"charges": "-1/-3", "above_valence_band_eV": 3.8, "below_conduction_band_eV": 1.25}], "formation_energy_with_fermi_level_at_valence_band_top_eV": {"+1": -0.35, "0": 2.71, "-1": 5.34, "-2": 9.34, "-3": 12.94}, "formation_energy_with_fermi_level_in_mid_gap_eV": 2.18, "growth_for_these_energies": {"favours_the_defect": "most", "chemical_potentials_from_elements_at_0_K_eV": {"Zr": -8.8, "La": -8.85}, "in_equilibrium_with": ["elemental Se", "solid ZrO₂ from the Materials Project", "solid Zr(SeO₃)₂ (structure by analogy)"]}, "capture_of_a_carrier": {"charge_before": -1, "captures": "hole", "zero_phonon_line_eV": 2.63, "relaxation_energy_eV": 0.98, "mean_phonon_energy_meV": 56, "huang_rhys_factor": null, "classical_barrier_to_nonradiative_capture_eV": 0.69, "emission_peak_if_radiative_eV": 1.64, "emission_width_at_300_K_eV": 0.62}}, "structure": {"cell": {"a": 8.476, "b": 14.327, "c": 7.1}, "sites": [["La", "8d", 0.1987, 0.0639, 0.1813], ["Se", "4c", 0.4572, 0.25, 0.408], ["Se", "8d", 0.0478, 0.1245, 0.68], ["O", "4c", 0.1565, 0.25, 0.0682], ["O", "8d", 0.0572, 0.6557, 0.7618], ["O", "8d", 0.0745, 0.0403, 0.8508], ["O", "8d", 0.1149, 0.575, 0.413], ["O", "8d", 0.2004, 0.0974, 0.534]], "relaxed_in": "r²SCAN", "starting_structure": "a measured one from the Crystallography Open Database"}, "ground_state": {"method": "r²SCAN", "program": "our DFT code", "energy_above_hull_meV_per_atom": 0, "magnetic_order": "none"}, "notes_on_the_results": {"notes": ["Aligned by the mean electrostatic potential, HSE06's valence-band top lies 0.59 eV below r²SCAN's, and its conduction-band bottom 0.42 eV above r²SCAN's, whose gap is 4.04 eV with the supercell's settings. Unless it is said below, a deep level stays put while those edges move, so its depth changes by that edge's shift.", "The level (+1/−1) takes more than one electron at once (negative U), and there the charge 0 lies 0.21 eV higher. The level (−1/−3) takes more than one electron at once (negative U), and there the charge −2 lies 0.20 eV higher.", "At a charge of +1, it has 9 O at 2.07 to 2.80 Å, where La had 10 O at 2.48 to 2.81 Å (of which 1 O is now 3.65 Å away), and lies 0.3 Å off the site, and 2 O atoms have moved 0.7 to 0.8 Å off their sites. At a charge of −1, it has 7 O at 1.93 to 2.37 Å, where La had 10 O at 2.48 to 2.81 Å (of which 3 O are now 3.28 to 3.75 Å away), and lies 0.5 Å off the site, and 3 O atoms have moved 1.3 to 1.4 Å off their sites. At a charge of −3, it has 6 O at 1.91 to 2.43 Å, where La had 10 O at 2.48 to 2.81 Å (of which 4 O are now 3.10 to 4.12 Å away), and lies 0.9 Å off the site, and one O atom has moved 1.3 Å towards the defect's site.", "At a charge of −1 the defect can capture a hole from the valence-band top, which frees 2.63 eV. The atoms then move, by 5.1 amu^½ Å in mass-weighted distance, and give 0.98 eV to phonons, so the emission peaks at 1.64 eV. Of that relaxation, 0.26 eV is the correction for the cell's size, mostly for the ions' polarisation beyond it. The motion and its forces are only those within the cell. By the forces that set off that motion, the phonons' mean energy is 56 meV, and so the Huang–Rhys factor is 18. That makes the band 0.55 eV wide at half its height in the cold, and 0.62 eV at 300 K. The two states' parabolas cross 0.69 eV up, which is the classical barrier to capture without light. Any error in HSE06's gap passes into these energies. This capture is at the level (0/−1), 2.63 eV above the valence-band top and 2.43 eV below the conduction-band bottom. That isn't among the levels above, since the state at a charge of 0 misses being stable by 0.21 eV where it comes nearest. In that state, with one unpaired electron and 69% of the atoms' spin on one Se and one O, it has 7 O at 1.96 to 2.32 Å, where La had 10 O at 2.48 to 2.81 Å (of which 3 O are now 3.23 to 3.63 Å away), and lies 0.5 Å off the site, and 3 O atoms have moved 1.0 to 1.1 Å off their sites. Stiff modes rule the phonons' mean energy, and far softer ones the atoms' motion, so that Huang–Rhys factor can't be trusted. This isn't the light of a transition within Zr's own d or f shells, which wasn't calculated. The hole is taken from its band's edge, though by this method it first traps itself in this crystal, by 0.65 eV, which would lower the zero-phonon line by as much. In our tests in GaN, this method's emission peaks were 0.15 to 0.9 eV too low.", "Where Zr has a partly filled d or f shell, its levels are less sure, since r²SCAN misplaces such a shell. Much of the conduction-band bottom lies on La, whose 4f levels r²SCAN misplaces, so the defect's levels are less sure than usual.", "O₂ is taken as no richer than at 1000 K and 1 bar, and all else is at 0 K. With the Fermi level less than 0.35 eV above the valence-band top, or less than 0.74 eV below the conduction-band bottom, its energy is below zero, so it would form until it had pushed the Fermi level back.", "By this method, the last electron at a charge of −3 is bound hardly more deeply, if at all, than one that traps itself in the perfect crystal, which gains 1.40 eV with its self-interaction avoided. So it may belong or pass to the host, and that charge may not be stable. Each charge's spin was chosen at a k-point that splits degenerate levels, and in PBEsol unless another came close there, so a higher one may be the true one. Only the nearest neighbours are listed, so longer bonds may be left out. HSE06 often makes so wide a gap too narrow, by a few tenths of an eV or, in the widest, by over 2 eV, so levels may lie further from one edge or both than is given, and one just inside the true gap may be missed. The edges' error also passes into the formation energies of charged states, and of those with a shallow or localised carrier.", "The remaining notes are on the crystal's structure and ground state.", "Learned potentials relaxed some other structures of this formula and put them higher, and DFT didn't calculate them, so one may still be lower."], "on_the_method": {"known_error": "Twenty donors' levels were 0.15 eV from measured ones on average, but the seven deeper than 0.1 eV were 0.4 off and the worst 1.4; formation energies were 0.5 eV off for Schottky and Frenkel pairs, nearly all in halides, and a like calculation of neutral oxygen vacancies was 0.8 eV off."}}, "run_times": {"this_property": ["Our DFT code, r²SCAN single point (56 atoms, 12 k-points): 23 s on 4 vCPUs (AMD EPYC).", "Our DFT code, HSE06 single point with band energies (56 atoms, 8 k-points, bands at 1 k-point): 6.2 min on 32 vCPUs (AMD EPYC).", "Our DFT code, r²SCAN single point with band energies (56 atoms, 24 k-points, bands at 4 k-points): 18 s on 16 vCPUs (AMD EPYC).", "Our DFT code, r²SCAN DFPT Γ-point phonons, permittivity and Born charges with their ground state (56 atoms, 12 k-points, further k-points of its own for the field's response): 3.9 min on 16 vCPUs (AMD EPYC).", "pydefect, finite-size charge corrections, 22 runs: 2 to 4 s each on 4 vCPUs, summing to 53 s.", "Its runs, timed or not, include those on the perfect crystal, and any on an element, but not those behind its hull of competing phases."]}}